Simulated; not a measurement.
{"capacitor": "A film of tetragonal (P4mm) KNbO₃ (001), 17 cation planes thick, ending in KO, at the polar bulk's lattice, between Rh(001) electrodes", "model": "It's a periodic stack at 0 K, which starts as one domain with abrupt, coherent interfaces, though the search may move their outermost anions. One slab of the electrode joins the film's top to the next image's bottom, which shorts the capacitor. The cell's area is 15.8 Å², each plane has 1 of the film's cations, and the electrodes are strained onto it. All but three planes at each face of the film move sideways as one, so in its middle the octahedra can't tilt, nor the film polarise in its plane. Each electrode is centred on the fourfold axis of a simple perovskite's cell, and the stack is held to whatever symmetry it has.", "method": "Plane-wave PAW DFT in VASP 6.6.1 at 520 eV, with 6 irreducible k-points, Gaussian smearing of 0.15 eV and no spin. For each face the learned potential PET-MAD proposed structures, from the registries that keep a simple perovskite's fourfold axis, at one orientation of the electrode. Where it found several low ones, they were ranked by three DFT steps each, in a film of 9 cation planes whose middle was held as in the bulk. The whole stack's atoms and its third cell vector were then relaxed in r²SCAN+rVV10, with PET-MAD proposing the steps. Every other method is a single point on that structure. A barrier is the distance from the Fermi level to the film's band edge, extrapolated to its outermost cations along the straight line of the electrostatic potential at its middle's atoms, whose slope is the field. In a polar (001) fluorite that line is fitted with a tail from each face, which falls to 31% a plane, so its field is the one that the middle would have without the faces' distortions. r²SCAN+rVV10's edges are those of a crystal that repeats the film's middle, on a Γ-centred mesh and without spin–orbit coupling. Each other method's edges are those, moved by its difference from r²SCAN+rVV10 in the bulk. r²SCAN+rVV10, PBEsol, LDA and RPBE, whose gaps are too small, are each self-consistent in the whole stack, as is TASK, whose gap is wider. The values with HSE06's edges keep r²SCAN+rVV10's potential and Fermi level in the stack. The polarisation is the Berry phase of the crystal that repeats the middle, and the displacement field adds the electrons' response to the film's field, by PBEsol's optical permittivity. A layer's offset is null where it lacks a fifth or more of the bulk's anions. A contact is a pair within 1.2 times the sum of its covalent radii, and isn't a bond where anions lie between two metals.", "known_errors": "These ideal interfaces miss our marks against measured ones, which are rough, oxidised and full of defects. Our 52 barriers with HSE06's edges are a mean of 0.6 eV (28%) off, counting three that we couldn't calculate as wholly wrong, and their changes between electrodes 0.47 eV (94%), with 71% of signs right. In GaN the Fermi level always came out too near the valence band, by up to 1.2 eV. In our own tests, HSE06 in the whole stack differed from its edges alone by a mean of 0.15 eV, and by up to 0.7 (25%). An electrode twice as thick moved two stacks' barriers by up to 0.07 eV (3%), and Quantum ESPRESSO matched VASP's PBEsol barriers to a mean of 0.01 eV (under 1%). The barriers' changes on switching also miss our mark. Eight are a mean of 0.7 eV (130%) from measured ones, which is worse than guessing no change. SrRuO₃'s screening length on BaTiO₃ is 2.1 and 3.4 times two measured ones. An electrode twice as thick moved two stacks' changes by 0.05 eV (14 and 10%). Faces of nearly the same energy can have very different barriers, and the search can miss a lower one. Between HfO₂, Hf₀.₅Zr₀.₅O₂ and ZrO₂ on one electrode, beyond the usual shift between those films, 30% of the barriers differed by over 0.25 eV (14% of their mean), and the worst by 2.5 eV, which can reverse the change on switching. So such a difference may come from the face that was found, and not from the film or electrode.", "numerical_checks": "The relaxation took 5 DFT points, and left a largest force of 0.017 eV/Å. A single point with spin, repeated with a tighter tolerance as it hadn't settled, kept some moments, but changed the energy by under 0.005 eV a cell, which is too little to tell whether the stack is magnetic. A finer k-mesh moves PBEsol's barriers by up to 0.027 eV (1.8% of its gap), and the voltage across the film from -0.562 to -0.555 V (by 1%).", "doubts": ["Some of these results are doubtful; see the notes after them."], "the_film's_bulk": {"lattice": "stress-free", "atoms_in_its_cell": 5, "that_cell's_r²SCAN+rVV10_edges_A": [3.97, 3.97, 4.063], "angles_deg": [90.0, 90.0, 90.0], "gaps_eV": {"r²SCAN+rVV10": 1.98, "PBEsol": 1.55, "LDA": 1.53, "RPBE": 1.64, "TASK": 2.44, "HSE06": 2.91}, "the_polar_phase's_r²SCAN+rVV10_polarisation_across_the_film_uC_per_cm2": 37.8, "its_PBEsol_optical_permittivity": 5.02}, "the_electrodes": {"crystal": "fcc Rh", "face": "Rh(001)", "r²SCAN+rVV10_bulk_a_b_c_A": [3.795, 3.795, 3.795], "principal_strains_to_fit_the_film_percent": [4.6, 4.6], "atomic_planes": 5, "atoms_in_its_first_plane": {"Rh": 2}}, "on_switching": {"about": "The downward state is the upward one inverted. Each electrode keeps one registry in both polarities, but its bonding can change. The effective screening length is ε₀ times the barrier's change over the displacement field's, and is negative where that bonding outweighs the imperfect screening.", "either_electrode": {"electron_barrier_with_the_polarisation_pointing_away_less_towards_it_eV": {"r²SCAN+rVV10": 0.65, "PBEsol": 0.56, "LDA": 0.57, "RPBE": 0.58, "TASK": 0.7, "the_methods_agree_in_sign": "yes", "PBEsol_on_a_finer_k-mesh": 0.56}, "r²SCAN+rVV10_effective_screening_length_A": 0.093}}, "polarised_upwards": {"outcome": "It stays polar, with 84% of the bulk's polarisation across its middle.", "between_the_outermost_cation_planes_A": 31.74, "barriers_at_the_bottom_and_top_eV": {"HSE06's edges on r²SCAN+rVV10's line-up": {"for_electrons": [1.04, 0.39], "for_holes": [1.87, 2.52]}, "r²SCAN+rVV10": {"for_electrons": [0.81, 0.16], "for_holes": [1.17, 1.82]}, "PBEsol": {"for_electrons": [0.59, 0.03], "for_holes": [0.95, 1.51]}, "LDA": {"for_electrons": [0.58, 0.0], "for_holes": [0.94, 1.52]}, "RPBE": {"for_electrons": [0.65, 0.07], "for_holes": [0.99, 1.57]}, "TASK": {"for_electrons": [1.03, 0.32], "for_holes": [1.41, 2.12]}, "PBEsol_on_a_finer_k-mesh": {"for_electrons": [0.62, 0.06], "for_holes": [0.93, 1.49]}}, "upward_field_in_the_film_MV_per_cm": {"r²SCAN+rVV10": -2.0, "PBEsol": -1.8, "LDA": -1.8, "RPBE": -1.8, "TASK": -2.2}, "r²SCAN+rVV10_in_the_middle": {"upward_polarisation_of_its_structure_at_no_field_uC_per_cm2": 31.7, "upward_displacement_field_uC_per_cm2": 30.8, "strain_across_the_film_percent": -0.5}, "r²SCAN+rVV10_cation_planes_from_the_bottom": {"height_A": [0.0, 1.77, 3.76, 5.82, 7.78, 9.86, 11.82, 13.9, 15.86, 17.94, 19.9, 21.99, 23.94, 26.03, 27.97, 30.08, 31.74], "cations'_offset_above_their_layer's_anions_A": [0.4, 0.08, 0.1, 0.13, 0.08, 0.13, 0.08, 0.13, 0.08, 0.13, 0.08, 0.13, 0.08, 0.13, 0.06, 0.16, -0.22], "that_offset_in_the_bulk_A": [0.11, 0.16, 0.11, 0.16, 0.11, 0.16, 0.11, 0.16, 0.11, 0.16, 0.11, 0.16, 0.11, 0.16, 0.11, 0.16, 0.11], "states_at_the_Fermi_level_per_eV_and_cation": [0.048, 0.034, 0.00096, 0.0021, 3.1e-05, 0.00018, 2.2e-06, 2.2e-05, 4e-07, 3.5e-05, 1.5e-06, 0.00035, 1.6e-05, 0.0037, 0.00037, 0.05, 0.049], "cations'_mean_Bader_charge_e": [0.78, 2.83, 0.83, 2.86, 0.83, 2.86, 0.83, 2.86, 0.83, 2.86, 0.83, 2.86, 0.83, 2.86, 0.83, 2.81, 0.78]}, "r²SCAN+rVV10_interfaces": {"bottom": {"outermost_cations_to_the_electrode's_first_plane_A": 2.52, "that_plane's_buckling_A": 0.31, "outermost_non-metals'_heights_beyond_those_cations_A": {"O": [0.4]}, "contacts_from_the_film_to_the_electrode": [{"pair": "O–Rh", "per_nm2": 6.3, "shortest_and_mean_A": [1.96, 1.96]}, {"pair": "K–Rh", "per_nm2": 31.7, "shortest_and_mean_A": [2.67, 3.47]}], "Bader_charge_of_the_electrode's_nearer_half_e_per_nm2": 1.63, "outermost_non-metals'_mean_Bader_charges_e": {"O": -1.08}, "search": "PET-MAD relaxed 4 structures, and DFT tried 2. In J/m² over the chosen one, as the mean of both polarities, they had 0.00, 0.31 in r²SCAN+rVV10, roughly, and 0.00, 0.17 on PET-MAD."}, "top": {"outermost_cations_to_the_electrode's_first_plane_A": 2.56, "that_plane's_buckling_A": 0.31, "outermost_non-metals'_heights_beyond_those_cations_A": {"O": [0.22]}, "contacts_from_the_film_to_the_electrode": [{"pair": "O–Rh", "per_nm2": 6.3, "shortest_and_mean_A": [2.19, 2.19]}, {"pair": "K–Rh", "per_nm2": 31.7, "shortest_and_mean_A": [2.72, 3.5]}], "Bader_charge_of_the_electrode's_nearer_half_e_per_nm2": 0.65, "outermost_non-metals'_mean_Bader_charges_e": {"O": -1.13}, "search": "PET-MAD relaxed 4 structures, and DFT tried 2. In J/m² over the chosen one, as the mean of both polarities, they had 0.00, 0.31 in r²SCAN+rVV10, roughly, and 0.00, 0.17 on PET-MAD."}}, "r²SCAN+rVV10_structure": {"formula": "K9O25Nb8Rh10", "cell_A": [[3.97, 0.0, 0.0], [0.0, 3.97, 0.0], [0.0, 0.0, 44.009]], "atoms_x_y_z_A": "Rh 1.98 0.00 -4.27; Rh 0.00 1.98 -4.27; Rh 0.00 0.00 -2.67; Rh 1.98 1.98 -2.37; O 1.98 1.98 -0.40; K 0.00 0.00 0.00; O 1.98 0.00 1.69; O 0.00 1.98 1.69; Nb 1.98 1.98 1.77; O 1.98 1.98 3.65; K 0.00 0.00 3.76; O 1.98 0.00 5.69; O 0.00 1.98 5.69; Nb 1.98 1.98 5.82; O 1.98 1.98 7.70; K 0.00 0.00 7.78; O 1.98 0.00 9.73; O 0.00 1.98 9.73; Nb 1.98 1.98 9.86; O 1.98 1.98 11.74; K 0.00 0.00 11.82; O 1.98 0.00 13.77; O 0.00 1.98 13.77; Nb 1.98 1.98 13.90; O 1.98 1.98 15.78; K 0.00 0.00 15.86; O 1.98 0.00 17.81; O 0.00 1.98 17.81; Nb 1.98 1.98 17.94; O 1.98 1.98 19.82; K 0.00 0.00 19.90; O 1.98 0.00 21.85; O 0.00 1.98 21.85; Nb 1.98 1.98 21.99; O 1.98 1.98 23.87; K 0.00 0.00 23.94; O 1.98 0.00 25.89; O 0.00 1.98 25.89; Nb 1.98 1.98 26.03; O 1.98 1.98 27.91; K 0.00 0.00 27.97; O 1.98 0.00 29.92; O 0.00 1.98 29.92; Nb 1.98 1.98 30.08; K 0.00 0.00 31.74; O 1.98 1.98 31.96; Rh 1.98 1.98 34.15; Rh 0.00 0.00 34.46; Rh 1.98 0.00 36.06; Rh 0.00 1.98 36.06; Rh 0.00 0.00 37.89; Rh 1.98 1.98 37.90"}}, "notes_on_the_results": {"doubts": ["In this stack, in r²SCAN+rVV10 a band edge at a face is within 0.3 eV of the Fermi level or past it, so carriers may spill into the film and screen it more than they would with the true gap."]}, "run_times": ["r²SCAN+rVV10 relaxation of the film's bulk crystal in VASP (5 atoms): 540 s on 32 vCPUs (AMD EPYC).", "r²SCAN+rVV10, PBEsol, LDA, RPBE, TASK band edges of the film's bulk crystal in VASP (5 atoms): 44 s on 32 vCPUs (AMD EPYC).", "HSE06 band edges of the film's bulk crystal in VASP (5 atoms): 736 s on 32 vCPUs (AMD EPYC).", "r²SCAN+rVV10 Berry phases and PBEsol optical permittivity of the film's bulk crystal in VASP (5 atoms): 486 s on 32 vCPUs (AMD EPYC).", "r²SCAN+rVV10 relaxation of an electrode's bulk crystal in VASP (4 atoms): 387 s on 16 vCPUs (AMD EPYC).", "search for an interface's structure with the learned potential PET-MAD, 2 runs (27 atoms): 28 to 30 s each on 8 vCPUs (AMD EPYC).", "first relaxation of a capacitor with the learned potential PET-MAD, 3 runs (32 to 52 atoms): 15 to 16 s each on 8 vCPUs (AMD EPYC).", "r²SCAN+rVV10 relaxation of a capacitor in VASP, with steps from PET-MAD, 3 runs (32 to 52 atoms): 422 to 1,378 s each on 32 vCPUs (AMD EPYC, Intel Xeon).", "r²SCAN+rVV10 single point of a capacitor in VASP, with Bader charges by critic2 (52 atoms): 260 s on 32 vCPUs (AMD EPYC).", "PBEsol, LDA, RPBE single points of a capacitor in VASP (52 atoms): 297 s on 32 vCPUs (Intel Xeon).", "PBEsol single point of a capacitor in VASP (52 atoms): 366 s on 32 vCPUs (AMD EPYC).", "r²SCAN+rVV10 single point of a capacitor with spin in VASP, 2 runs (52 atoms): 830 to 1,407 s each on 32 vCPUs (AMD EPYC, Intel Xeon).", "TASK single point of a capacitor in VASP (52 atoms): 304 s on 32 vCPUs (AMD EPYC).", "r²SCAN+rVV10 band edges and Berry phase of a crystal that repeats the film's middle in VASP (5 atoms): 66 s on 32 vCPUs (Intel Xeon)."]}